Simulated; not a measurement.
{"formula": "Ta3Co20B6", "space_group": "Fm-3m", "property": "magnetic ground state among collinear orders", "method": {"name": "r²SCAN", "program": "dft", "known_error": "On metals of V to Ni other than oxides and halides in our tests, it told rightly whether a magnet has a net moment or is an antiferromagnet in 82 of 96, made strong magnets' net moments 14% too large on average, and gave moments to 13 of 22 that have no magnetic order. Its competing phases and elements may have used any of our builds. Put on one zero, their energies agreed within 0.13 meV per atom in nine of ten, but about one magnetic run in fifty ended in another state."}, "notes": ["The moments are spins alone, and a site's is that within a sphere whose radius is about 0.4 of its atom's shortest bond.", "A label such as Ta1 counts that element's sites, in the structure's order.", "The values with spin–orbit coupling rest on a further run, with no atom moved and the spins started along c. All the others leave it out.", "Moments that are too large can reverse the polarisation's sign, as they do in iron.", "r²SCAN puts the magnetic metals Cr, Fe and Co too low in energy beside many of their compounds, so one that has been made can seem unstable, most of all where that element is among its competing phases.", "In our tests r²SCAN made most magnetic metals' net moments too large, a few by over half. A weak moment can be several times too large, and even a large one may not be real."], "caution": "Some of these results are doubtful; see the notes after them.", "values": {"magnetic_order": "ferromagnetic", "kind_of_order_is_decided_in_this_method": true, "net_moment_μB_per_formula_unit": 22.91, "magnetisation_T": 0.92, "site_moments_μB": {"Ta1": -0.23, "Ta2": -0.22, "Co1": 1.06, "Co2": 1.44, "B": -0.08}, "spin_polarisation_at_fermi_level_percent": -65, "with_spin_orbit": {"sizes_of_spin_moments_μB": {"Ta": 0.22, "Co": {"from": 1.05, "to": 1.44}}, "net_spin_moment_μB_per_formula_unit": 22.81}, "without_it_on_the_same_k_points": {"sizes_of_spin_moments_μB": {"Ta": 0.22, "Co": {"from": 1.05, "to": 1.44}}, "net_spin_moment_μB_per_formula_unit": 22.83}, "list_of_orders": [{"order": "parallel spins", "energy_meV_per_magnetic_atom": 0}, {"order": "spins opposed in none of the Co2–Co2 pairs at 2.27 Å, none of the Co1–Co1 pairs at 2.44 Å and 1/3 of the Co2–Co2 pairs at 2.58 Å", "energy_meV_per_magnetic_atom": 33}, {"order": "spins opposed in none of the Co2–Co2 pairs at 2.27 Å, half of the Co1–Co1 pairs at 2.44 Å and half of the Co2–Co2 pairs at 2.58 Å", "energy_meV_per_magnetic_atom": 48}, {"order": "spins opposed in all of the Co2–Co2 pairs at 2.27 Å, none of the Co1–Co1 pairs at 2.44 Å and 1/3 of the Co2–Co2 pairs at 2.58 Å (0.4 to 1.4 μB on only 4/5 of the Co)", "energy_meV_per_magnetic_atom": 105}]}, "structure": {"cell": {"a": 10.512}, "sites": [["Ta", "4a", 0, 0, 0], ["Ta", "8c", 0.25, 0.25, 0.25], ["Co", "32f", 0.384, 0.384, 0.384], ["Co", "48h", 0, 0.1738, 0.1738], ["B", "24e", 0.2684, 0, 0]], "relaxed_in": "r²SCAN", "starting_structure": "a calculated one from the Alexandria database"}, "ground_state": {"method": "r²SCAN", "program": "dft", "energy_above_hull_meV_per_atom": 33}, "notes_on_the_results": {"notes": ["By their coarse meshes of k-points, the list's energies can be several meV off.", "The polarisation is averaged over about 0.1 eV, and is negative since it favours the minority spin.", "This is the lowest state found from 11 collinear starts. The list's distances and energies, per Co, are from rougher runs with fewer k-points, on the structure relaxed from parallel spins. With the two compared states relaxed and with the full k-points, the best other state lies 28 meV per Co higher. The list leaves out further states, from +53 up."]}}